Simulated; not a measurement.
{"reaction": "SiHMe(OEt)2 + HF → SiMeF(OEt)2 + H2", "what": "Exchange of H in diethoxy(methyl)silane (DEMS) with HF, in the gas", "ligands": {"Me": "methyl", "OEt": "ethoxo"}, "about": "Each species is calculated as one uncharged molecule in vacuum, in its lowest form found, whatever its form in a real solid, liquid or vapour. Molecules are chosen to fill series, and some have never been made.", "series": ["Exchange of H in SiHMe(OEt)2 with a co-reactant, in the gas"], "method": {"program": "The DFT code, in Gaussian basis sets, with all electrons and scalar relativity (X2C).", "structures": "Shapes, conformers and spins were searched with the learned potential OrbMol-v2. The lowest few of each spin were then relaxed in PBE0-D3(BJ), which also gave the harmonic vibrations. That used x2c-TZVPPall on C and H, and the energies' basis on other atoms.", "energies": "Single points on those structures, each with a search for lower electronic states, in x2c-TZVPPall (quadruple zeta from K on) with added diffuse functions, and with no counterpoise correction. Open shells are unrestricted, and so is a singlet where that lowers it. Each species has the spin that is lowest in ωB97M-V, which is the main method. ωB97M(2) is a double hybrid.", "CCSD(T)": "On restricted Hartree–Fock orbitals, in x2c-TZVPPall, plus MP2's change on going to x2c-QZVPPall with added diffuse functions. Hf to Hg instead have cc-pwCVTZ-PP and cc-pwCVQZ-PP, with core potentials. The valence is correlated, with any shells just under it, and the rest is frozen. It isn't extrapolated to a complete basis.", "thermal_terms": "An ideal gas at 1 bar, of rigid rotors with PBE0-D3(BJ)'s unscaled harmonic vibrations. The entropy of modes under about 100 cm⁻¹ is damped by Grimme's formula. Only one conformer counts, so entropies and free energies of floppy molecules are rough. All the methods share these terms, and the spin–orbit shift.", "charges_and_bond_orders": "Intrinsic charges and spin populations come from the DFT code's own form of intrinsic atomic orbitals, and bond orders are Wiberg–Mayer indices in similar orbitals.", "spin_orbit_coupling": "Only degenerate radicals' first-order lowering is counted, from their PBE0 orbitals, or for a free atom from the DFT code's built-in PBE atom."}, "check_against_measurements": "On 30 measured exchange enthalpies (nearly all the mean, per ligand, of replacing all of a centre's halides, methyls or hydrides with HF or water), ωB97M-V is off by a mean of 5 kJ/mol (11%), and passes the marks that were set beforehand. Its changes between like molecules are 19% off, and 58 of the 58 clear ones have the right sign. The other methods' mean errors are PBE0-D3(BJ) 15% on 32, r²SCAN-D4 10% on 32, ωB97M(2) 9.7%, CCSD(T) 7.6%. Cases that the two ωB97M functionals were probably fitted to don't count for those.", "check_of_the_search": "Of 139 random reactions that were searched again, with 2.5 times the effort and other random starts, 0 of 263 species and 2 of 32 saddles came out over 4 kJ/mol lower. The largest fall in a barrier was 41 kJ/mol (13%). The reaction enthalpies moved by a mean of 0.1 kJ/mol (0.04%). That leaves out 1 whose repeat hadn't ended.", "products_less_reactants": {"enthalpy_at_298_K_kJ_per_mol": {"ωB97M-V": -153.4, "PBE0-D3(BJ)": -143.2, "r²SCAN-D4": -160.6, "ωB97M(2)": -151.2, "CCSD(T)": -153.8}, "agreement": "The 5 values agree on its sign. They span 17 kJ/mol, or 11% of ωB97M-V's.", "its_parts_kJ_per_mol": {"ωB97M-V electronic energy": -143.6, "spin–orbit shift": 0.0, "PBE0-D3(BJ) zero-point energy": -12.3, "heating to 298 K": 2.6}, "PBE0-D3(BJ)_entropy_at_298_K_J_per_mol_K": -25, "ωB97M-V_Gibbs_energy_at_1_bar_kJ_per_mol": {"298 K": -146, "500 K": -141, "700 K": -136}, "D3(BJ)_dispersion's_part_of_PBE0's_value_kJ_per_mol": 1.1}, "barrier": {"path": "One step, in the reactant's spin, in which one molecule of the co-reactant binds to the centre, and passes a hydrogen to the leaving ligand's donor atom. No other mechanism was searched, and one may be faster. Any complex of the two reactants isn't calculated here. Where a Lewis acid meets a base such as NH3 or H2O, the barrier from their complex can be higher by 100 kJ/mol or more.", "search": "It's the lowest found in 48 tries with the learned potential OrbMol-v2, refined in PBE0-D3(BJ). Only the potential's own saddle, which lies close by, was followed downhill to both sides.", "check_against_measurements": "This kind of step is unchecked, as the check had no such case. A check on 9 measured activation energies (of β-hydride elimination from alkyls of B, Al and Ga, and of the decay of SiH4, Si2H6 and GeH4) missed its marks, as only 5 gave a saddle in PBE0. With ωB97M-V added for such saddles, 9 of the same cases give one, and ωB97M-V is off by a mean of 10 kJ/mol (6.3%), and most on Si2H6, whose saddle lies under its products. Its changes between like molecules are 83% off, and too few are clear for a verdict.", "from_the_separate_reactants_to_the_saddle_without_tunnelling": {"enthalpy_at_298_K_kJ_per_mol": {"ωB97M-V": 93.9, "PBE0-D3(BJ)": 90.6, "r²SCAN-D4": 75.6, "ωB97M(2)": 100.9, "CCSD(T)": 106.9}, "agreement": "The 5 values agree on its sign. They span 31 kJ/mol, or 33% of ωB97M-V's.", "its_parts_kJ_per_mol": {"ωB97M-V electronic energy": 99.6, "spin–orbit shift": 0.0, "PBE0-D3(BJ) zero-point energy": -0.5, "heating to 298 K": -5.3}, "PBE0-D3(BJ)_entropy_at_298_K_J_per_mol_K": -153, "ωB97M-V_Gibbs_energy_at_1_bar_kJ_per_mol": {"298 K": 139, "500 K": 171, "700 K": 202}, "D3(BJ)_dispersion's_part_of_PBE0's_value_kJ_per_mol": -3.7}, "saddle_in_PBE0-D3(BJ)": {"imaginary_wavenumber_cm⁻¹": 909, "breaking": [{"bond": "F–H", "length_Å": 1.217, "order": 0.28}, {"bond": "Si–H", "length_Å": 1.722, "order": 0.35}], "forming": [{"bond": "H–H", "length_Å": 0.947, "order": 0.45}, {"bond": "Si–F", "length_Å": 2.031, "order": 0.25}], "moving_hydrogen's_intrinsic_charge_e": 0.28, "centre's_intrinsic_charge_e": 1.59, "atoms_Å": "Si 0.000 0.000 0.000; H -1.346 0.205 -1.054; C 0.839 1.461 0.741; H 0.267 2.367 0.532; H 0.909 1.341 1.822; H 1.832 1.591 0.311; C -3.021 -1.420 2.146; C -2.020 -1.473 1.019; O -1.119 -0.391 1.137; H -2.513 -1.481 3.109; H -3.587 -0.488 2.116; H -3.722 -2.254 2.071; H -1.464 -2.415 1.037; H -2.539 -1.422 0.051; C 1.357 -2.481 -2.341; C 1.838 -1.709 -1.138; O 0.760 -1.405 -0.270; H 2.203 -2.773 -2.966; H 0.683 -1.871 -2.943; H 0.829 -3.385 -2.032; H 2.346 -0.795 -1.453; H 2.546 -2.305 -0.557; F 0.539 0.702 -1.828; H -0.641 0.484 -1.621"}}, "rates": {"method": "Transition-state theory for this one path, with no tunnelling or recrossing, for a free precursor molecule in 100 Pa of the co-reactant. It's capped where the step or its reverse would outrun the collisions of hard spheres 5 Å across. Where the two bind by over about 90 kJ/mol, most of the precursor can be held as their complex, and reacts more slowly than this. It's the forward rate alone, in the high-pressure limit, so a small molecule at a reactor's pressure can be far slower, and a surface far faster. The rates aren't checked against measurements, and an error of 10 kJ/mol changes one 8-fold at 300 °C. The methods share their entropies, whose error can be tenfold too, and isn't in the spread.", "200 °C": {"log10_of_the_rate_per_s": {"ωB97M-V": -8.4, "PBE0-D3(BJ)": -8.0, "r²SCAN-D4": -6.4, "ωB97M(2)": -9.2, "CCSD(T)": -9.9}, "spread_across_methods_in_powers_of_ten": 3.5, "in_ωB97M-V": {"set_by": "the saddle", "ΔH_kJ_per_mol": 93, "log10_of_the_prefactor_of_exp(−ΔH/RT)_per_s": 1.9}}, "300 °C": {"log10_of_the_rate_per_s": {"ωB97M-V": -6.5, "PBE0-D3(BJ)": -6.2, "r²SCAN-D4": -4.9, "ωB97M(2)": -7.2, "CCSD(T)": -7.7}, "spread_across_methods_in_powers_of_ten": 2.9, "in_ωB97M-V": {"set_by": "the saddle", "ΔH_kJ_per_mol": 93, "log10_of_the_prefactor_of_exp(−ΔH/RT)_per_s": 1.9}}, "400 °C": {"log10_of_the_rate_per_s": {"ωB97M-V": -5.2, "PBE0-D3(BJ)": -5.0, "r²SCAN-D4": -3.8, "ωB97M(2)": -5.8, "CCSD(T)": -6.2}, "spread_across_methods_in_powers_of_ten": 2.4, "in_ωB97M-V": {"set_by": "the saddle", "ΔH_kJ_per_mol": 93, "log10_of_the_prefactor_of_exp(−ΔH/RT)_per_s": 2.0}}}, "species": [{"species": "SiHMe(OEt)2", "name": "diethoxy(methyl)silane (DEMS)", "formula": "C5H14O2Si", "spin": "singlet", "starts_relaxed": {"by the learned potential": 32, "by DFT, until clearly higher": 3}, "in_PBE0-D3(BJ)": {"bonds_to_the_centre": [{"ligand": "H", "count": 1, "distances_Å": {"Si–H": 1.483}, "bond_order": 0.88, "relaxed_force_constant_N_per_m": 283, "ligand's_intrinsic_charge_e": -0.18}, {"ligand": "Me", "count": 1, "distances_Å": {"Si–C": 1.854}, "bond_order": 0.87, "relaxed_force_constant_N_per_m": 303, "ligand's_intrinsic_charge_e": -0.3}, {"ligand": "OEt", "count": 2, "distances_Å": {"Si–O": 1.643}, "bond_order": 0.77, "relaxed_force_constant_N_per_m": 458, "ligand's_intrinsic_charge_e": -0.46}], "angles_degrees": {"C–Si–H": [113], "C–Si–O": [106, 113], "H–Si–O": [103, 110], "O–Si–O": [112]}, "centre's_charge_e": {"intrinsic": 1.4, "Bader": 3.04}, "dipole_moment_D": 1.0, "highest_filled_level_eV": -7.96, "orbital_gap_eV": 7.8, "zero_point_energy_kJ_per_mol": 493.8, "entropy_at_298_K_J_per_mol_K": 449, "strongest_harmonic_infrared_bands_[cm⁻¹,km/mol]": [[887, 146], [898, 170], [1147, 297], [1159, 141], [2222, 143]], "atoms_Å": "Si 0.000 0.000 0.000; H 0.789 1.248 0.144; C -1.074 -0.366 1.466; H -1.750 0.471 1.650; H -1.687 -1.254 1.299; H -0.472 -0.524 2.362; C -1.792 0.534 -3.500; C -0.605 0.524 -2.570; O -1.027 0.142 -1.274; H -2.551 1.233 -3.147; H -1.486 0.833 -4.505; H -2.243 -0.458 -3.557; H -0.143 1.518 -2.530; H 0.157 -0.174 -2.935; C 0.502 -3.017 -1.652; C 0.914 -2.543 -0.276; O 1.145 -1.149 -0.242; H 0.388 -4.103 -1.660; H 1.259 -2.746 -2.390; H -0.448 -2.570 -1.950; H 1.846 -3.027 0.027; H 0.153 -2.823 0.463"}}, {"species": "HF", "name": "hydrogen fluoride", "formula": "HF", "smiles": "F", "spin": "singlet"}, {"species": "SiMeF(OEt)2", "name": "diethoxyfluoro(methyl)silane", "formula": "C5H13FO2Si", "spin": "singlet", "starts_relaxed": {"by the learned potential": 32, "by DFT, until clearly higher": 3}, "in_PBE0-D3(BJ)": {"bonds_to_the_centre": [{"ligand": "Me", "count": 1, "distances_Å": {"Si–C": 1.84}, "bond_order": 0.85, "relaxed_force_constant_N_per_m": 321, "ligand's_intrinsic_charge_e": -0.3}, {"ligand": "F", "count": 1, "distances_Å": {"Si–F": 1.604}, "bond_order": 0.64, "relaxed_force_constant_N_per_m": 489, "ligand's_intrinsic_charge_e": -0.57}, {"ligand": "OEt", "count": 1, "distances_Å": {"Si–O": 1.617}, "bond_order": 0.82, "relaxed_force_constant_N_per_m": 517, "ligand's_intrinsic_charge_e": -0.44}, {"ligand": "OEt", "count": 1, "distances_Å": {"Si–O": 1.63}, "bond_order": 0.77, "relaxed_force_constant_N_per_m": 481, "ligand's_intrinsic_charge_e": -0.46}], "angles_degrees": {"C–Si–F": [108], "C–Si–O": [109, 115], "F–Si–O": [106, 110], "O–Si–O": [108]}, "centre's_charge_e": {"intrinsic": 1.77, "Bader": 3.19}, "dipole_moment_D": 1.35, "highest_filled_level_eV": -8.29, "orbital_gap_eV": 8.09, "zero_point_energy_kJ_per_mol": 480.0, "entropy_at_298_K_J_per_mol_K": 467, "strongest_harmonic_infrared_bands_[cm⁻¹,km/mol]": [[822, 93], [895, 150], [995, 94], [1145, 366], [1162, 234]], "atoms_Å": "Si 0.000 0.000 0.000; C -1.692 0.318 0.649; H -2.384 -0.454 0.313; H -2.066 1.283 0.302; H -1.688 0.324 1.740; F -0.064 0.016 -1.602; C 2.657 -1.777 1.573; C 1.820 -1.959 0.329; O 0.510 -1.444 0.519; H 2.776 -0.718 1.801; H 2.183 -2.265 2.426; H 3.646 -2.217 1.430; H 2.300 -1.474 -0.528; H 1.713 -3.018 0.086; C 2.460 3.080 0.371; C 1.166 2.441 -0.067; O 1.110 1.114 0.427; H 3.313 2.527 -0.024; H 2.517 4.109 0.008; H 2.533 3.092 1.459; H 0.314 3.012 0.319; H 1.094 2.435 -1.159"}}, {"species": "H2", "name": "hydrogen", "formula": "H2", "smiles": "[H][H]", "spin": "singlet"}], "run_times": ["search over shapes, conformers and spins, with the learned potential OrbMol-v2, 4 runs (2 to 22 atoms): 10 to 84 s each on 4 vCPUs (AMD EPYC).", "PBE0-D3(BJ) relaxations and vibrations, in the DFT code, 2 runs (22 atoms): 119 to 131 s each on 8 vCPUs (AMD EPYC).", "single points in four functionals, with PBE0's charges and bond orders, in the DFT code, 3 runs (22 to 24 atoms): 76 to 142 s each on 8 vCPUs (AMD EPYC).", "PBE0-D3(BJ) relaxations and vibrations, in the DFT code, 2 runs (2 atoms): 3 to 4 s each on 4 vCPUs (AMD EPYC).", "single points in four functionals, with PBE0's charges and bond orders, in the DFT code, 2 runs (2 atoms): 9 to 10 s each on 4 vCPUs (AMD EPYC).", "CCSD(T) in a triple-zeta basis, and MP2 in a quadruple-zeta one, in the DFT code, 3 runs (22 to 24 atoms): 186 to 405 s each on 32 vCPUs (AMD EPYC).", "CCSD(T) in a triple-zeta basis, and MP2 in a quadruple-zeta one, in the DFT code, 2 runs (2 atoms): 3 s each on 4 vCPUs (AMD EPYC).", "search for the saddle point, with the learned potential OrbMol-v2 (24 atoms): 564 s on 4 vCPUs (AMD EPYC).", "PBE0-D3(BJ) saddle search and vibrations, in the DFT code (24 atoms): 120 s on 8 vCPUs (AMD EPYC)."]}